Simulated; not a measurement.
{"formula": "Cs2HfF6", "space_group": "P-3m1", "property": "point defect", "of": {"defect": "F vacancy"}, "method": {"name": "DD-RSH-CAM supercell at one k-point, with the atoms held where r²SCAN left them after a search in PBEsol, and corrected for its size", "program": "VASP 6.6.1, with our DFT code for the band gap and the permittivities, and pydefect 0.10.1 for the correction", "known_error": "Seven anion vacancies' levels were 0.2 eV from measured ones on average."}, "notes": ["Charges from +1 to −1 were calculated, in a supercell of 54 atoms whose images lie 10.0 Å apart. There, at one mean-value k-point, away from Γ, VASP relaxed five defect structures with PBEsol, and then, with r²SCAN, the best at each charge that the defect held. A relaxation stops, often at its first step in the second functional, once it is predicted to gain under 4 meV more in the first or 8 meV in the second, and that gain is counted. One that runs out of steps may have up to 50 meV left. The size correction (after Kumagai and Oba) uses a static permittivity of 7.2 to 7.5 by axis.", "The remaining notes are on the crystal's structure and ground state.", "The gap of a halide in r²SCAN is typically 25 to 35% too narrow, by our tests."], "caution": "Some of these results are doubtful; see the notes after them.", "values": {"host_band_gap_eV": 13.51, "stable_charges": [1, 0, -1], "transition_levels": [{"charges": "+1/0", "above_valence_band_eV": 10.2, "below_conduction_band_eV": 3.31}, {"charges": "0/-1", "above_valence_band_eV": 11.81, "below_conduction_band_eV": 1.7}]}, "structure": {"cell": {"a": 6.382, "c": 4.982}, "sites": [["Cs", "2d", "1/3", "2/3", 0.3033], ["Hf", "1a", 0, 0, 0], ["F", "6i", 0.1514, 0.8486, 0.7778]], "relaxed_in": "r²SCAN", "starting_structure": "a measured one from the Crystallography Open Database"}, "ground_state": {"method": "r²SCAN", "program": "our DFT code", "energy_above_hull_meV_per_atom": 0, "magnetic_order": "none"}, "notes_on_the_results": {"notes": ["VASP then ran DD-RSH-CAM on three of the defect's structures and on the perfect cell, with the atoms held. Those are the states that were stable in r²SCAN or might become so, and the hybrid hasn't tested any other charge. The valence-band top is the perfect cell's highest level, moved by r²SCAN's step from its k-point to the true top, and the gap of 13.5 eV is DD-RSH-CAM's by our DFT code. These values leave out spin–orbit coupling, which narrows the ground state's gap by 0.06 eV. DD-RSH-CAM's share of exact exchange falls from 100% at short range to 45% at long range, which is the inverse of the crystal's electronic permittivity, and is half way between at 0.3 Å. Where a band edge is made of d levels whose shell isn't full, DD-RSH-CAM's gap can be far too wide: by 1 to 3 eV in the monoxides from MnO to NiO (Liu et al., 2020, J. Phys.: Condens. Matter 32, 015502). In our tests it is 0.7 eV too wide in TiO₂, whose shell is empty, and in LiCoO₂, whose cobalt has no moment, it is 6.5 eV where HSE06 gives 4.2.", "As the Fermi level rises through the gap, the defect's charge goes from +1 to 0, then −1. (+1/0) lies 10.20 eV above the valence-band top and 3.31 eV below the conduction-band bottom. (0/−1) lies 11.81 eV above the valence-band top and 1.70 eV below the conduction-band bottom.", "Counting from the valence-band top, the study from r²SCAN's energies, in HSE06's gap of 9.6 eV, has (+1/0) at 7.21 eV; (0/−1) at 8.85 eV. That puts (+1/0) 2.36 eV and (0/−1) 0.72 eV below HSE06's conduction-band bottom.", "At a charge of +1, its nearest Hf (at first 2.01 Å away) moves about 0.25 Å outwards. At a charge of 0, with one unpaired electron and 81% of the atoms' spin on one Hf, its nearest Hf (at first 2.01 Å away) moves about 0.05 Å outwards. At a charge of −1, its nearest Hf (at first 2.01 Å away) moves about 0.1 Å inwards.", "In the study in r²SCAN, the last electron at a charge of −1 is bound hardly more deeply, if at all, than one that traps itself in the perfect crystal, which gains 1.31 eV with its self-interaction avoided. So it may belong or pass to the host, and that charge may not be stable.", "The remaining notes are on the crystal's structure and ground state.", "Learned potentials relaxed some other structures of this formula and put them higher, and DFT didn't calculate them, so one may still be lower."]}, "run_times": {"this_property": ["Our DFT code, r²SCAN DFPT permittivity and Born charges with their ground state (9 atoms, 60 k-points, further k-points of its own for the field's response): 18 s on 4 vCPUs (AMD EPYC).", "Our DFT code, RPA@r²SCAN dielectric matrix at one q-point with its ground state (9 atoms, 9 k-points, 733 empty bands, 150 eV screening cutoff): 8 s on 16 vCPUs (AMD EPYC).", "Our DFT code, DD-RSH-CAM single point (9 atoms, 36 k-points): 13 s on 16 vCPUs (AMD EPYC).", "Our DFT code, DD-RSH-CAM's screened stand-in single point with band energies (9 atoms, 36 k-points, bands at 2 k-points): 55 s on 16 vCPUs (Intel Xeon).", "Our DFT code, r²SCAN single point (9 atoms, 60 k-points): 3 s on 4 vCPUs (Intel Xeon Platinum 8488C).", "Our DFT code, HSE06 single point with band energies (9 atoms, 36 k-points, bands at 2 k-points): 36 s on 16 vCPUs (Intel Xeon).", "Our DFT code, r²SCAN single point with band energies (9 atoms, 150 k-points, bands at 4 k-points): 8 s on 4 vCPUs (Intel Xeon 6975P-C).", "Our DFT code, r²SCAN DFPT Γ-point phonons, permittivity and Born charges with their ground state (9 atoms, 60 k-points, further k-points of its own for the field's response): 32 s on 4 vCPUs (AMD EPYC).", "pydefect, finite-size charge corrections, 6 runs: 3 s each on 4 vCPUs (AMD EPYC), summing to 18 s.", "Its runs, timed or not, include those on the perfect crystal, and the semilocal search for the defect's structures."]}}